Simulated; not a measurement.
{"material": "amorphous Hf₈₅Mg₁₀La₅ oxide", "nominal_atomic_percent": {"Hf": 29.57, "La": 1.74, "Mg": 3.48, "O": 65.22}, "how_its_cells_were_made": "The learned potential PET-MAD-S 1.6 cooled 6 melts of about 100 atoms (starting temperature 4200 to 4500 K) at 93 to 98 K/ps, with its pressure corrected to DFT's, to 45% of their starting temperature, and then to 300 K in a few ps. VASP, in r²SCAN+rVV10 without spin, then relaxed each glass's atoms and volume at 0 K. Springs kept the hot anions from pairing. So fast a quench leaves more disorder than a real glass has, and the composition may really crystallise or unmix.", "cell": "Number 5 of 6. One cell's values scatter about the glass's.", "atoms_in_the_cell": {"Hf": 29, "La": 2, "Mg": 4, "O": 65}, "structure": {"method": "A learned potential's quench, last relaxed in r²SCAN+rVV10 by our DFT code.", "cubic_cell_side_angstrom": 10.722, "positions_angstrom": {"Hf": [[1.42, 9.33, 4.57], [2.95, 6.63, 5.78], [9.39, 8.71, 2.23], [9.43, 10.49, 7.46], [6.34, 6.46, 3.87], [10.47, 6.83, 7.91], [0.82, 8.78, 10.6], [1.42, 1.12, 2.2], [2.65, 4.02, 8.04], [0.27, 4.54, 5.65], [3.76, 7.25, 2.2], [5.14, 1.76, 7.75], [5.79, 6.36, 7.14], [6.0, 5.27, 0.85], [3.92, 2.47, 10.68], [0.97, 4.05, 0.42], [3.1, 3.98, 3.14], [9.13, 1.13, 4.64], [9.07, 5.87, 0.41], [7.45, 8.34, 9.7], [6.05, 1.74, 2.37], [6.42, 9.08, 2.19], [5.71, 3.6, 5.39], [8.85, 4.17, 3.36], [3.14, 9.58, 7.35], [2.04, 1.53, 5.84], [3.17, 6.82, 9.57], [3.98, 10.01, 0.17], [0.86, 1.03, 9.48]], "La": [[5.92, 9.75, 5.45], [8.52, 3.4, 8.27]], "Mg": [[0.73, 6.46, 2.96], [8.81, 8.11, 5.23], [9.17, 0.96, 1.32], [6.83, 0.59, 9.95]], "O": [[4.81, 5.62, 5.38], [4.92, 10.52, 7.35], [10.6, 7.27, 1.23], [3.03, 10.5, 5.41], [10.04, 4.46, 1.67], [8.07, 7.86, 0.86], [9.77, 8.35, 6.93], [8.16, 10.23, 2.35], [3.51, 8.88, 9.2], [1.14, 3.08, 6.89], [7.02, 7.27, 5.83], [10.02, 3.07, 4.67], [10.23, 4.77, 9.85], [4.38, 3.37, 8.92], [4.33, 1.0, 1.36], [1.83, 8.3, 6.35], [0.33, 9.84, 8.84], [7.34, 1.54, 0.83], [7.43, 5.14, 10.21], [3.77, 5.84, 7.82], [3.75, 2.89, 6.47], [2.52, 7.98, 0.65], [8.38, 10.1, 5.52], [7.65, 5.34, 2.11], [4.29, 6.15, 0.3], [9.15, 7.21, 9.41], [0.22, 1.99, 0.6], [6.05, 7.28, 8.88], [10.34, 0.98, 2.98], [5.91, 0.01, 3.34], [2.38, 7.44, 3.86], [1.99, 10.68, 0.18], [1.87, 10.06, 2.82], [2.01, 2.71, 9.6], [2.19, 5.06, 9.8], [10.08, 5.64, 4.17], [4.86, 2.95, 3.64], [6.42, 4.45, 7.18], [9.01, 1.59, 6.58], [5.11, 8.06, 3.9], [9.76, 1.36, 8.9], [2.15, 4.89, 4.69], [4.59, 5.42, 2.87], [10.44, 8.4, 3.94], [1.21, 7.37, 9.18], [6.16, 1.78, 5.96], [0.39, 0.24, 5.53], [7.9, 9.96, 8.66], [10.18, 9.94, 0.77], [9.62, 5.22, 6.98], [4.63, 0.86, 9.66], [2.08, 2.19, 3.88], [7.86, 2.29, 3.42], [5.31, 3.42, 1.02], [1.44, 5.75, 6.96], [2.23, 0.7, 7.8], [7.22, 4.67, 4.54], [6.17, 9.59, 0.1], [1.96, 5.28, 1.94], [7.8, 7.93, 3.46], [4.37, 9.13, 1.85], [6.85, 1.97, 8.65], [5.89, 7.11, 1.82], [4.36, 7.99, 6.57], [2.5, 2.88, 1.44]]}}, "density": {"method": "The volume that VASP's r²SCAN+rVV10 gave after the learned potential's quench.", "known_error": "It was 4% from the measured density (root mean square) in 45 oxide glasses and dense films.", "g_per_cm3": 8.88}, "thermal_conductivity": {"method": "Calculated by the harmonic theory of Allen and Feldman, in r²SCAN+rVV10 without spin, by our plane-wave PAW DFT code. That relaxed the cell's atoms again at its volume, to 0.003 eV/Å, and found its force constants by perturbation theory, at 500 eV and Γ. They were interpolated to 4×4×4 wavevectors, with the long-ranged forces of the Born charges. A mode's diffusivity sums its couplings to the others by the heat flux, and we gave that sum's delta function a Gaussian's standard deviation of 1.1 meV, which is four spacings of the lower half of the modes. The modes have Bose–Einstein statistics, and the structure is frozen at every temperature. Anharmonicity, the long free paths of sound waves, any electrons' heat and a film's interfaces are left out.", "known_error": "It usually reads low, and it failed its check on films. For about 55 bulk oxide glasses at room temperature, it gave a median 0.8 of the measured value, and 0.65 to 1.1 for eight in ten. About a quarter of those were measured as diffusivities, which we multiplied by our own heat capacities. For 19 oxide and nitride films the median was 0.8 too, but that range was 0.5 to 1.6, and it predicted the changes between one laboratory's films no better than assuming none. In–Zn and In–Ga–Zn oxides read 0.45 to 0.75, and no oxide of Hf or Zr could be checked. Other temperatures are nearly unchecked, and the cold values can be much lower still, as Si₃N₄'s was at 100 K.", "at_300_k_w_per_m_k": 0.842, "along_x_y_and_z_at_300_k_w_per_m_k": [0.851, 0.802, 0.872], "by_temperature_w_per_m_k": {"100 K": 0.407, "150 K": 0.567, "200 K": 0.689, "250 K": 0.778, "300 K": 0.842, "400 K": 0.921, "500 K": 0.964, "600 K": 0.991}}, "dielectric_response": {"method": "Perturbation theory in r²SCAN+rVV10 by our DFT code, on a shifted 2×2×2 mesh, with the ions' part from the harmonic modes at Γ. One soft mode can dominate that part in a cell.", "known_error": "These weren't themselves checked against measurements. In 356 oxide cells both constants were a median 2% above those of a method in VASP, whose static constant erred by about 25% against measured oxides. That one was 1.6 to 1.8 times too high for five of nine films with much La or Zr, and only 0.4 to 0.6 of the four highest measured constants, those of Nb₂O₅, SrTa₂O₆, LaLuO₃ and a bismuth borate.", "electronic_dielectric_constant": 4.27, "static_dielectric_constant": 20.3, "mean_born_charges_e": {"Hf": 4.92, "La": 4.45, "Mg": 2.18, "O": -2.47}}, "run_times": ["r²SCAN+rVV10 relaxation, perturbation theory with a field and Allen–Feldman sums in our DFT code (100 atoms): 822 s on 16 vCPUs (AMD EPYC)."]}